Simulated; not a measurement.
{"formula": "Cs3LiIrO4", "space_group": "C2/c", "property": "magnetic ordering temperature, exchange couplings and magnons", "method": {"name": "r²SCAN fit to collinear orders' energies, with a classical Monte Carlo", "program": "The DFT code and UppASD 6.0.2", "known_error": "On insulators in our tests, it came within a quarter of the measured ordering temperature for 8 of 17, and was mostly too high."}, "notes": ["These values belong to the calculated collinear order, which may well not be the real one, and another order would have others.", "The couplings are from the energies of collinear orders, with the relaxed crystal held. 19 runs were made, in cells of up to 36 atoms. The k-meshes have 12 to 30 points.", "The magnons are from linear spin-wave theory without anisotropy.", "The Curie–Weiss temperature is much rougher than an ordering temperature, and can have the wrong sign where couplings compete.", "A coupling's neighbours are the number of such pairs that an atom of its first site has, on average.", "With the same couplings, quantum spins S would have mean-field and Curie–Weiss temperatures (S + 1)/S times as large as these classical ones.", "The values leave out spin–orbit coupling.", "The remaining notes are on the crystal's structure and ground state.", "With spin–orbit coupling a gap in r²SCAN is usually too narrow, so it needn't be nearer the real one than the gap without.", "The magnetic orders were compared without spin–orbit coupling, which is strong on Ir, and can change which is lowest.", "r²SCAN can choose the wrong magnetic order, or give one to a crystal that really has none."], "caution": "The crystal's structure or ground state is in some doubt; see the notes after the results.", "values": {"neel_temperature_K": 8.3, "mean_field_temperature_K": 16, "curie_weiss_temperature_K": -17, "model_keeps_the_order": true, "magnon_bandwidth_meV": 2.9, "fastest_magnon_speed_km_per_s": 2.0, "slowest_magnon_speed_km_per_s": 0.75, "mean_spins_with_what_they_induce_μB": {"Ir": 3.0}, "chief_couplings": [{"pair": "Ir–Ir", "distance_Å": 5.63, "neighbours": 2, "spins": "opposed", "J_meV": -1.62}, {"pair": "Ir–Ir", "distance_Å": 6.24, "neighbours": 4, "spins": "opposed", "J_meV": -0.21}, {"pair": "Ir–Ir", "distance_Å": 6.44, "neighbours": 2, "spins": "parallel", "J_meV": 0.07}, {"pair": "Ir–Ir", "distance_Å": 7.19, "neighbours": 2, "spins": "opposed", "J_meV": -0.04}, {"pair": "Ir–Ir", "distance_Å": 7.74, "neighbours": 2, "spins": "parallel", "J_meV": -0.05}, {"pair": "Ir–Ir", "distance_Å": 7.74, "neighbours": 2, "spins": "parallel", "J_meV": 0.01}, {"pair": "Ir–Ir", "distance_Å": 9.02, "neighbours": 2, "spins": "parallel", "J_meV": -0.1}]}, "structure": {"cell": {"a": 11.192, "b": 10.685, "c": 6.44, "beta": 106.14}, "sites": [["Cs", "4e", 0, 0.094, 0.25], ["Cs", "8f", 0.1567, 0.4114, 0.4736], ["Li", "4e", 0, 0.7681, 0.25], ["Ir", "4c", 0.25, 0.25, 0], ["O", "8f", 0.0943, 0.3185, 0.0141], ["O", "8f", 0.1579, 0.1451, 0.7683]], "relaxed_in": "r²SCAN", "starting_structure": "a calculated one from the Open Quantum Materials Database"}, "ground_state": {"method": "r²SCAN", "program": "dft", "energy_above_hull_meV_per_atom": 0, "magnetic_order": "antiferromagnetic"}, "notes_on_the_results": {"notes": ["They are fitted to E = −Σ J e·e over pairs of unit vectors, so a positive J favours parallel spins. There are 8 couplings, out to 9.0 Å, which take in those of longer bonds. Of the couplings, 1 is too small to tell from none, and taken as none. The fit misses the energies by 0.01 meV per spin, where those energies span 4.2 meV per spin.", "All of one atom's couplings add up to: Ir +4.01 meV. In such a sum each counts as positive where it favours this order. In the model, parallel spins lie 4.2 meV per spin above this order, with the structure held.", "In the model this order is stable against every small turn, so no spiral, canting or other order lies lower.", "The remaining notes are on the crystal's structure and ground state.", "Without a U, the gap in r²SCAN of a compound with moments on an open d shell can be several times too narrow."]}, "run_times": {"this_property": ["r²SCAN single point, 18 runs (spin-polarised): from 8 s (18 atoms, 30 k-points) to 48 s (36 atoms, 18 k-points) on 16 vCPUs, summing to 7.2 min.", "r²SCAN single point (18 atoms, 30 k-points, spin-polarised): 36 s on 4 vCPUs (Intel Xeon).", "UppASD, classical Heisenberg Monte Carlo temperature scan with the model's ground state and spin waves (2 spins and 16 couplings per cell, supercells of some thousands of spins): 22 s on 16 vCPUs (AMD EPYC).", "Together these used 2.1 vCPU-hours."]}}